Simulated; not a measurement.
{"formula": "LaY2Fe", "space_group": "Pnma", "property": "orbital make-up of the electronic states", "method": {"name": "r²SCAN, with Löwdin's projections of the states", "program": "our DFT code", "known_error": "In our tests on 61 crystals, our DFT code and VASP agreed within 0.05 eV on a centre and 1 point on a share nine times in ten, but another choice of orbitals often changes a share by 10 to 60% of itself, and typically moves a centre by 0.1 eV, or by 0.3 for an early metal's d and 0.7 for a metal's p."}, "notes": ["Our DFT code projects the states on free atoms' orbitals, made orthogonal by Löwdin's method, and our own script averages over energy, so counts and shares are approximate.", "A shell's centre is the mean energy of the middle 80% of its filled states, over all its element's atoms, and its marks are the means around their 10% and 90% points. Its count includes its share of the bonds, so a formally empty shell has one too.", "Energies are from the Fermi level, and states are counted down to −12 eV, or −17 for La 5d and Y 4d. A shell may have gaps between its marks, so its centre is a mean and needn't be a level. Weight in a distant band can pull a mark far out, and the centre too.", "Densities of states are of both spins, and are converged to about 5%, except beside narrow peaks and in dips. Those at the Fermi level are averaged over about 0.1 eV, so beside a steep edge they take in its tail.", "The rest of the states lies in shells that aren't named, such as most elements' outer s, or in no orbital, as between the atoms. Most metals' empty p shells aren't projected on, so their neighbours' counts and shares take in part of that weight.", "The d shells of La and Y are wide enough to take in part of the neighbours' states, so their weight in the filled states and at the Fermi level can be too high.", "The f shell of La is empty in the free atom, so its count is mixed in from other states, and its weight in the filled states and at the Fermi level depends much on the projection.", "The remaining notes are on the crystal's structure and ground state.", "r²SCAN puts the magnetic metals Cr, Fe and Co too low in energy beside many of their compounds, so one that has been made can seem unstable, most of all where that element is among its competing phases.", "r²SCAN can give a metal moments that are too large, or that the real one lacks, and can choose the wrong order."], "caution": "The crystal's structure or ground state is in some doubt; see the notes after the results.", "structure": {"cell": {"a": 7.14, "b": 9.489, "c": 6.619}, "sites": [["La", "4c", 0.0673, 0.25, 0.1217], ["Y", "8d", 0.166, 0.0648, 0.6698], ["Fe", "4c", 0.373, 0.25, 0.9718]], "relaxed_in": "r²SCAN", "starting_structure": "a guess, made by putting other elements into a known structure and scaling its cell"}, "values": {"filled_shells": {"La 5d": {"electrons_per_atom": 2.6, "centre_eV": -1.43, "lower_mark_eV": -2.7, "upper_mark_eV": -0.3}, "La 4f": {"electrons_per_atom": 0.2, "centre_eV": -1.16, "lower_mark_eV": -2.5, "upper_mark_eV": -0.2}, "Y 4d": {"electrons_per_atom": 2.0, "centre_eV": -1.15, "lower_mark_eV": -2.6, "upper_mark_eV": -0.2}, "Fe 3d": {"electrons_per_atom": 6.8, "centre_eV": -1.91, "lower_mark_eV": -2.7, "upper_mark_eV": -0.5}}, "states_at_the_fermi_level_per_eV_per_atom": 0.97, "mean_states_per_eV_per_atom_in_ranges_from_the_fermi_level": {"−1.5 to 0 eV": 1.31, "−0.3 to 0 eV": 1.17, "0 to 0.3 eV": 0.89, "0 to 1.5 eV": 1.16}, "shares_at_the_fermi_level_percent": {"Y 4d": 42, "Fe 3d": 22, "La 5d": 20, "La 4f": 2, "the rest": 15}, "states_at_the_fermi_level_per_eV_per_atom_of_its_element": {"La 5d": 0.76, "La 4f": 0.079, "Y 4d": 0.82, "Fe 3d": 0.84}}, "ground_state": {"method": "r²SCAN", "program": "our DFT code", "energy_above_hull_meV_per_atom": 137, "magnetic_order": "antiferromagnetic"}, "notes_on_the_results": {"notes": ["Within 1.5 eV of the Fermi level the density of states, per eV and atom and averaged over about 0.1 eV, is highest (1.60) at −1.25 eV. Within 1.5 eV of the Fermi level it is lowest (0.87) at +0.35 eV.", "The remaining notes are on the crystal's structure and ground state.", "In its magnetic order, a distortion shifts atoms by up to 0.01 Å, which is averaged out in the structure that is given."]}, "run_times": {"this_property": ["Our DFT code, r²SCAN single point with density of states (32 atoms, 4×4×4 k-mesh, 7×7×7 k-mesh for the density of states, spin-polarised): 7.5 min on 16 vCPUs (AMD EPYC)."]}}